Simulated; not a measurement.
{"formula": "CsBiSiO4", "space_group": "P2_1/m", "property": "spin–orbit splittings at the band edges", "method": {"name": "r²SCAN with spin–orbit coupling", "program": "dft", "known_error": "In our tests on 11 semiconductors with no atom heavier than tellurium, r²SCAN's split-off energies were typically 5% under the measured ones (in Carrier and Wei, arXiv:cond-mat/0403409), while its gaps are usually too narrow, and its spin splittings have had only one test against measurement (Sakano et al., arXiv:1205.3005)."}, "notes": ["The bands, and so the gap, were made self-consistent with spin–orbit coupling, with no atom moved.", "The crystal has an inversion, which with time reversal keeps every level twofold, so no band's spins are split.", "Coordinates of k are in the reciprocal axes of the conventional cell.", "The remaining notes are on the crystal's structure and ground state.", "With spin–orbit coupling a gap in r²SCAN is usually too narrow, so it needn't be nearer the real one than the gap without."], "values": {"r²SCAN_gap_without_the_coupling_eV": 4.07, "r²SCAN_gap_with_the_coupling_eV": 3.65, "valence_top_at": "near k = (0.5, 0.29, 0)", "conduction_bottom_at": "near k = (0.5, 0.29, −0.5)", "valence_spin_splitting_meV": 0, "valence_spin_splitting_coefficient_α_eV_Å": 0, "conduction_spin_splitting_meV": 0, "conduction_spin_splitting_coefficient_α_eV_Å": 0}, "structure": {"cell": {"a": 6.226, "b": 5.729, "c": 7.86, "beta": 108.1}, "sites": [["Cs", "2e", 0.2154, 0.25, 0.457], ["Bi", "2e", 0.2621, 0.25, 0.9688], ["Si", "2e", 0.7611, 0.25, 0.8443], ["O", "2e", 0.894, 0.25, 0.6989], ["O", "2e", 0.9544, 0.25, 0.0449], ["O", "4f", 0.4022, 0.5199, 0.1678]], "relaxed_in": "r²SCAN", "starting_structure": "a calculated one from the Alexandria database"}, "ground_state": {"method": "r²SCAN", "program": "dft", "energy_above_hull_meV_per_atom": 22, "magnetic_order": "none"}, "notes_on_the_results": {"notes": ["Without the coupling, neither edge is a threefold level that lies clear of the other bands, so no split-off energy is given.", "The remaining notes are on the crystal's structure and ground state.", "Without spin–orbit coupling, a wide gap in r²SCAN of an oxide of Bi is typically within about 10% of the measured edge of absorption."]}, "run_times": {"this_property": ["r²SCAN+SOC single point with band energies (14 atoms, 36 k-points, with a search for the band edges over many further k-points): 9 s on 16 vCPUs (AMD EPYC)."]}}